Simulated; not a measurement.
{"material": "amorphous SiO₂/largely crystalline HfO₂ with an oxide layer of 75% Ca and 25% Sr", "family": "dipole layers between amorphous silica and largely crystalline hafnia", "design": {"dopant": "Sr", "codopant": "Ca", "share": 75}, "added_cations_1e14_per_cm2": {"Ca": 5.44, "Sr": 1.81}, "method": "Learned potentials made this structure. NEP89 quenched the two films, and PET-MAD relaxed them, and then, with every mass set to 25 u, melted the middle of the stack at 5000 K, held it at 3200 K for 4.5 ps, cooled it to 1400 K in 9 ps and then to 100 K, and relaxed it. r²SCAN at 500 eV (PAW, Γ point, dipole correction) then relaxed it for up to 12 steps, towards 0.12 eV/Å. Atoms tagged 0 stayed where the potentials put them, and those tagged 2 moved as one body. The undoped stacks' and crystalline oxides' values were calculated beforehand in the DFT code, with the same PAW files. A threshold shift is the vacuum step of a blank, which is the same stack with a layer of HfO₂, less this stack's.", "check_against_measurements": "This method missed its check: for six elements, differences between mean shifts were 0.32 V off, where 0.25 was allowed and predicting no change gives 0.44. That supports a large change's direction, and not its size. The other quantities are unchecked. No measured shift was compared for Ca. Measured with Sr alone, in other stacks: the most negative of five caps of unknown dose (Kirsch et al., Applied Physics Letters, 2008), whose shifts were 0.25 to 0.6 V in size (Sivasubramani et al., VLSI Symposium 2007).", "limits": "There is no silicon channel, gate metal or fixed charge, and the layer was put at the interface by hand. The potentials have no explicit long-range electrostatics. PET-MAD's energies favour large dipoles more than r²SCAN's do, so it probably exaggerates differences between layers. The slab's free faces can set its gap. The melt's height is fixed by an assumed volume for each oxide, which the added thickness mostly repeats.", "note": "This is one small glass. Its step scatters from glass to glass by 0.6 to 1.2 V, depending on the layer, so only the mean of many is a prediction. A state's shares are as the DFT code divides it among the atoms, and another division would give other shares.", "zero_of_the_shifts": "The blank only adds HfO₂ to HfO₂, which should shift nothing, yet its vacuum step lies 0.26 ± 0.05 V from that of the stack with no layer, for an unknown cause. So the zero of these shifts is unsure by about that much, and those from the blank were mostly more negative than the measured ones.", "threshold_shift_of_all_cells_V": {"mean": -0.994, "standard_error": 0.088, "cells": 128, "mean_from_the_stack_with_no_layer": -0.729}, "r2SCAN": {"vacuum_step_hafnia_less_silica_eV": -0.626, "slab_gap_eV": 3.871, "highest_filled_state_shares": {"O": 0.94, "Si": 0.05, "Hf": 0.0, "Ca": 0.01, "Sr": 0.0}, "lowest_empty_state_shares": {"O": 0.61, "Si": 0.17, "Hf": 0.06, "Ca": 0.13, "Sr": 0.03}, "threshold_shift_V": -0.993, "largest_force_left_eV_per_angstrom": 0.061, "dopants": {"Ca": {"effective_coordination_number": 4.23, "oxygen_bond_angstrom": 2.299, "share_of_its_oxygens_on_Si": 0.8, "share_of_its_oxygens_on_Hf": 0.25}, "Sr": {"effective_coordination_number": 6.1, "oxygen_bond_angstrom": 2.554, "share_of_its_oxygens_on_Si": 0.67, "share_of_its_oxygens_on_Hf": 0.58}}, "Si_O_Si_bridges": 41, "oxygens_on_one_Si": 15, "O_O_bonds": 0}, "structure_from_the_learned_potentials": {"cell_angstrom": [10.5, 10.5, 29.0], "elements": "O O O O O O Si Si O Si Si O Si Si O O O Si O O O O O Si O Si O O O O O O Si O O Si Si Si O Si O O O O Si O O O Si O O Si Si Si O Si O O O Si O Si O O O Si O O O Si O O O Hf O Hf O O Hf O O O O O Hf Hf O O O O O O Hf O Hf O O O O Hf O O O O O O Hf Hf Hf Hf O O Hf O O O Hf Hf O O O Hf O O O Hf Hf Hf O Hf O O O Hf Hf O O Hf O O O O O Hf Ca Sr Ca Ca O O O O O O O Sr Ca Ca O Ca", "tags": "0100101101011100000011111000011001011101100101010000111000100011111111112112211222121222121121121111222111121211222221222121222221211211121121111111111111111111", "positions_angstrom": [[6.141, 8.973, 7.505], [9.745, 6.77, 11.586], [9.391, 1.949, 9.265], [10.166, 5.298, 6.459], [1.135, 8.01, 10.171], [6.963, 2.756, 8.618], [8.322, 3.225, 9.453], [3.556, 6.912, 12.295], [1.742, 6.793, 5.687], [5.082, 8.701, 10.431], [8.683, 5.002, 7.065], [0.412, 0.577, 14.256], [8.127, 6.649, 12.059], [7.4, 9.813, 12.043], [5.403, 3.307, 6.66], [3.148, 7.397, 7.864], [1.824, 9.548, 8.188], [3.17, 6.574, 6.459], [3.683, 3.306, 8.638], [4.172, 9.455, 9.254], [5.99, 9.841, 11.142], [3.103, 3.203, 13.508], [7.732, 8.224, 12.138], [3.854, 3.372, 10.25], [5.756, 7.415, 9.848], [0.199, 6.823, 6.209], [8.494, 9.266, 6.781], [4.538, 7.1, 5.731], [6.724, 8.22, 5.21], [3.469, 1.9, 11.047], [0.936, 2.201, 12.26], [7.877, 6.436, 6.844], [0.592, 8.653, 8.775], [2.526, 4.033, 11.001], [10.077, 9.801, 9.258], [8.996, 0.438, 9.749], [1.393, 9.883, 13.703], [5.588, 0.727, 16.579], [7.638, 0.006, 9.019], [1.068, 8.077, 16.041], [10.22, 8.964, 16.326], [3.407, 5.007, 6.711], [8.854, 4.558, 8.639], [0.616, 8.973, 12.546], [5.357, 8.448, 6.148], [8.11, 5.899, 13.475], [4.016, 9.436, 6.49], [6.992, 10.373, 13.478], [8.147, 7.855, 5.999], [7.968, 3.675, 6.38], [6.979, 1.038, 6.672], [7.304, 10.127, 7.493], [2.452, 2.826, 12.124], [5.602, 5.708, 10.222], [3.983, 6.716, 13.821], [4.506, 4.257, 7.626], [0.11, 7.644, 7.611], [5.345, 5.358, 8.54], [6.636, 1.962, 16.582], [3.329, 9.028, 7.939], [9.567, 7.525, 5.231], [6.842, 2.643, 7.008], [8.176, 3.367, 10.992], [4.263, 6.031, 11.187], [8.62, 0.139, 11.312], [0.052, 2.166, 13.693], [5.294, 3.982, 10.649], [3.934, 8.461, 11.666], [7.065, 5.814, 11.108], [0.638, 7.56, 11.681], [2.687, 0.026, 13.019], [0.684, 3.176, 14.765], [10.313, 3.566, 23.788], [3.308, 9.332, 18.511], [5.055, 8.334, 18.196], [10.311, 10.256, 22.263], [5.062, 9.138, 21.976], [6.771, 5.301, 19.892], [5.053, 6.691, 19.63], [5.061, 6.416, 21.776], [5.062, 3.887, 21.966], [6.81, 3.567, 23.786], [4.568, 5.764, 17.97], [8.561, 9.142, 21.97], [5.102, 1.702, 19.721], [6.811, 5.005, 22.256], [10.314, 6.372, 23.728], [10.309, 1.123, 23.74], [5.085, 3.194, 18.266], [1.56, 9.137, 21.971], [10.292, 5.259, 20.166], [3.298, 5.305, 20.135], [1.561, 7.664, 23.36], [3.326, 0.048, 20.124], [3.274, 4.154, 18.268], [8.562, 3.892, 21.974], [6.792, 0.04, 20.052], [6.965, 2.552, 19.74], [10.363, 2.556, 20.002], [6.892, 9.222, 18.476], [5.069, 1.166, 21.779], [8.561, 6.419, 21.774], [3.308, 8.812, 23.79], [8.632, 0.01, 18.143], [1.929, 8.967, 14.942], [1.547, 10.482, 18.187], [7.036, 3.719, 17.798], [1.561, 2.418, 23.365], [8.467, 6.537, 19.608], [5.061, 7.666, 23.363], [1.448, 5.311, 18.188], [6.836, 4.854, 16.205], [10.314, 5.003, 22.257], [3.312, 6.37, 23.732], [1.566, 6.414, 21.774], [10.31, 8.814, 23.787], [3.311, 10.251, 22.262], [10.261, 9.309, 18.381], [6.811, 6.373, 23.731], [6.812, 8.815, 23.789], [8.562, 1.171, 21.779], [1.598, 1.433, 19.654], [1.563, 3.884, 21.97], [8.417, 7.94, 18.031], [3.313, 3.564, 23.787], [3.312, 5.002, 22.257], [8.561, 7.669, 23.358], [5.063, 2.419, 23.361], [3.314, 1.122, 23.731], [8.62, 1.419, 19.644], [1.558, 1.164, 21.782], [3.172, 7.863, 19.841], [10.401, 7.761, 19.636], [6.812, 10.257, 22.264], [10.396, 3.951, 18.542], [10.309, 0.013, 20.114], [8.794, 5.22, 18.054], [8.562, 2.418, 23.365], [6.815, 7.793, 19.948], [0.676, 6.646, 15.465], [6.816, 1.124, 23.739], [8.972, 2.252, 13.696], [3.268, 2.598, 19.856], [1.568, 6.593, 19.69], [2.589, 2.179, 15.578], [8.703, 6.428, 15.846], [4.763, 9.89, 13.774], [4.864, 5.692, 15.775], [8.862, 2.685, 17.924], [1.537, 2.748, 17.99], [6.507, 9.868, 16.453], [3.239, 4.216, 16.215], [4.399, 0.75, 15.503], [1.895, 6.706, 12.284], [4.841, 0.466, 18.068], [8.5, 0.563, 15.49], [1.932, 5.059, 14.483], [7.451, 3.718, 12.879], [1.861, 8.055, 17.504], [2.448, 10.368, 10.814]]}, "structure_after_r2SCAN": {"cell_angstrom": [10.5, 10.5, 29.0], "elements": "O O O O O O Si Si O Si Si O Si Si O O O Si O O O O O Si O Si O O O O O O Si O O Si Si Si O Si O O O O Si O O O Si O O Si Si Si O Si O O O Si O Si O O O Si O O O Si O O O Hf O Hf O O Hf O O O O O Hf Hf O O O O O O Hf O Hf O O O O Hf O O O O O O Hf Hf Hf Hf O O Hf O O O Hf Hf O O O Hf O O O Hf Hf Hf O Hf O O O Hf Hf O O Hf O O O O O Hf Ca Sr Ca Ca O O O O O O O Sr Ca Ca O Ca", "tags": "0100101101011100000011111000011001011101100101010000111000100011111111112112211222121222121121121111222111121211222221222121222221211211121121111111111111111111", "positions_angstrom": [[6.141, 8.973, 7.505], [9.805, 6.584, 11.496], [9.391, 1.949, 9.265], [10.166, 5.298, 6.459], [1.139, 7.982, 10.15], [6.963, 2.756, 8.618], [8.324, 3.226, 9.455], [3.566, 7.048, 12.304], [1.742, 6.793, 5.687], [5.079, 8.701, 10.394], [8.683, 5.002, 7.065], [0.195, 0.592, 14.034], [8.163, 6.558, 11.886], [7.412, 9.707, 11.973], [5.403, 3.307, 6.66], [3.148, 7.397, 7.864], [1.824, 9.548, 8.188], [3.17, 6.574, 6.459], [3.683, 3.306, 8.638], [4.172, 9.455, 9.254], [6.036, 9.806, 11.047], [2.75, 3.382, 13.39], [7.834, 8.145, 11.89], [3.766, 3.411, 10.244], [5.664, 7.382, 9.81], [0.199, 6.823, 6.209], [8.494, 9.266, 6.781], [4.538, 7.1, 5.731], [6.724, 8.22, 5.21], [3.298, 1.983, 11.043], [0.692, 2.274, 12.075], [7.877, 6.436, 6.844], [0.592, 8.653, 8.775], [2.398, 4.131, 10.851], [10.077, 9.801, 9.258], [8.994, 0.44, 9.756], [1.179, 9.862, 13.584], [5.147, 0.764, 16.288], [7.638, 0.006, 9.019], [0.592, 8.133, 15.86], [9.757, 9.05, 16.064], [3.407, 5.007, 6.711], [8.854, 4.558, 8.639], [0.393, 8.872, 12.508], [5.357, 8.448, 6.148], [8.021, 5.832, 13.3], [4.016, 9.436, 6.49], [6.932, 10.09, 13.436], [8.147, 7.855, 5.999], [7.968, 3.675, 6.38], [6.979, 1.038, 6.672], [7.304, 10.127, 7.493], [2.189, 2.946, 11.987], [5.58, 5.705, 10.219], [4.038, 7.212, 13.822], [4.506, 4.257, 7.626], [0.11, 7.644, 7.611], [5.345, 5.358, 8.54], [6.246, 1.946, 16.3], [3.329, 9.028, 7.939], [9.567, 7.525, 5.231], [6.842, 2.643, 7.008], [8.175, 3.375, 10.987], [4.383, 6.032, 11.402], [8.611, 0.127, 11.31], [-0.258, 2.143, 13.475], [5.214, 3.987, 10.663], [3.875, 8.518, 11.548], [7.109, 5.769, 10.904], [0.614, 7.501, 11.64], [2.506, -0.09, 12.906], [0.294, 3.17, 14.577], [9.822, 3.666, 23.487], [2.822, 9.398, 18.255], [4.558, 8.406, 17.917], [9.82, 10.356, 21.962], [4.57, 9.238, 21.674], [6.273, 5.407, 19.702], [4.57, 6.785, 19.358], [4.569, 6.516, 21.475], [4.571, 3.986, 21.665], [6.318, 3.667, 23.484], [4.178, 5.807, 17.705], [8.07, 9.241, 21.669], [4.653, 1.779, 19.412], [6.32, 5.105, 21.955], [9.822, 6.472, 23.427], [9.818, 1.223, 23.438], [4.625, 3.228, 17.907], [1.069, 9.236, 21.67], [9.8, 5.334, 19.85], [2.803, 5.402, 19.827], [1.069, 7.764, 23.059], [2.862, 0.142, 19.821], [2.825, 4.232, 18.024], [8.071, 3.991, 21.673], [6.288, 0.141, 19.746], [6.517, 2.648, 19.393], [9.89, 2.636, 19.702], [6.405, 9.283, 18.193], [4.578, 1.265, 21.478], [8.07, 6.518, 21.472], [2.817, 8.912, 23.489], [8.14, 0.042, 17.876], [1.613, 9.0, 14.906], [1.075, 10.546, 17.899], [6.601, 3.702, 17.417], [1.07, 2.517, 23.063], [7.963, 6.585, 19.33], [4.569, 7.765, 23.062], [0.968, 5.37, 17.896], [6.422, 4.8, 15.793], [9.822, 5.103, 21.956], [2.82, 6.47, 23.431], [1.074, 6.513, 21.473], [9.818, 8.913, 23.486], [2.82, 10.35, 21.961], [9.785, 9.356, 18.146], [6.319, 6.473, 23.43], [6.32, 8.914, 23.487], [8.071, 1.271, 21.478], [1.138, 1.517, 19.352], [1.072, 3.984, 21.669], [7.927, 7.977, 17.738], [2.821, 3.664, 23.486], [2.821, 5.102, 21.956], [8.069, 7.768, 23.057], [4.572, 2.519, 23.06], [2.822, 1.222, 23.43], [8.154, 1.494, 19.343], [1.066, 1.264, 21.48], [2.686, 7.947, 19.584], [9.873, 7.831, 19.408], [6.32, 10.356, 21.962], [9.923, 4.012, 18.243], [9.836, 0.099, 19.813], [8.251, 5.231, 17.777], [8.07, 2.518, 23.064], [6.334, 7.893, 19.662], [0.197, 6.726, 15.242], [6.324, 1.224, 23.438], [8.66, 2.171, 13.49], [2.819, 2.681, 19.563], [1.066, 6.683, 19.378], [2.218, 2.23, 15.395], [8.226, 6.53, 15.611], [4.635, 9.632, 13.838], [4.452, 5.69, 15.526], [8.447, 2.694, 17.583], [1.09, 2.811, 17.708], [6.0, 9.863, 16.13], [2.756, 4.325, 15.982], [4.009, 0.83, 15.178], [1.921, 6.745, 12.296], [4.38, 0.531, 17.76], [8.192, 0.566, 15.324], [1.38, 5.068, 14.344], [7.179, 3.735, 12.771], [1.26, 8.072, 17.386], [2.454, 10.396, 10.742]]}, "run_times": ["melt and quench of 2 cells with the learned potential PET-MAD, 64 runs (160 atoms): 1,913 to 5,039 s each on 4 vCPUs (AMD EPYC, Intel Xeon).", "r²SCAN relaxation, 128 runs (160 atoms): 140 to 830 s each on 16 vCPUs (AMD EPYC, Intel Xeon).", "HSE06 single point, 4 runs (160 atoms): 437 to 638 s each on 16 vCPUs (AMD EPYC)."]}